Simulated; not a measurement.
{"formula": "HfOS", "space_group": "P2_13", "property": "refractive index and optical absorption", "method": {"name": "r²SCAN by independent particles, moved to HSE06's gap, without excitons, local fields, phonons or spin–orbit coupling", "program": "dft", "known_error": "In our tests on 54 crystals with direct gaps over 1.2 eV, it missed the refractive index measured below the gap by 3% on average, while Abbe numbers were about a quarter too high, and absorption near the edge was often only half the measured."}, "notes": ["Coordinates of k are in the reciprocal axes of the conventional cell.", "The remaining notes are on the crystal's structure and ground state.", "The gap in r²SCAN is typically 20 to 30% too narrow, by our tests.", "With spin–orbit coupling a gap in r²SCAN is usually too narrow, so it needn't be nearer the real one than the gap without."], "caution": "Some of these results are doubtful; see the notes after them.", "structure": {"cell": {"a": 5.681}, "sites": [["Hf", "4a", 0.32, 0.32, 0.32], ["O", "4a", 0.9048, 0.9048, 0.9048], ["S", "4a", 0.5812, 0.5812, 0.5812]], "relaxed_in": "r²SCAN", "starting_structure": "a calculated one from the Materials Project"}, "values": {"refractive_index_at_long_wavelengths": 2.49, "electronic_permittivity": 6.18, "refractive_index_at_589_nm": 2.58, "abbe_number": 23, "onset_of_direct_absorption_at_1_per_μm_eV": 4.78, "onset_above_band_gap_eV": 0.77, "onset_of_direct_absorption_at_10_per_μm_eV": 4.85, "direct_absorption_at_589_nm_per_μm": 0, "efficiency_of_an_ideal_solar_cell_0.5_μm_thick_by_direct_absorption_percent": 0.0}, "ground_state": {"method": "r²SCAN", "program": "dft", "energy_above_hull_meV_per_atom": 0, "magnetic_order": "none"}, "notes_on_the_results": {"notes": ["Every transition is moved up by 0.78 eV, which makes the least direct gap 4.78 eV, as in HSE06. The band gap in HSE06 is 4.01 eV, and without phonons nothing is absorbed between the two.", "The transition across r²SCAN's least direct gap, at a point near k = (0.4, 0.4, 0.4), is weak: its Kane energy 2|p|²/m is 0.58 eV, as a mean over polarisations. That is summed over the 2 transitions within about 0.03 eV of the lowest. The first transition at that point whose mean Kane energy is 1 eV or more lies 0.39 eV higher. But absorption is strong just above that gap, so the transition across the least direct gap doesn't describe the edge.", "Up to 12 eV, the mean ε₂, smoothed, has peaks of 8.7 at 5.3 eV, 11 at 6.2 eV, 8.2 at 8.2 eV and 7.5 at 9.2 eV.", "Spin–orbit coupling, which is left out, narrows the least direct gap by 0.08 eV, and may move the onsets by as much.", "The onsets share the error of HSE06's gap. In our tests on crystals other than halides to which it gave 4 to 6 eV, HSE06 missed 14 measured band gaps by 0.4 eV on average, nearly always too narrow, and 28 edges of absorption by as much, either way.", "The remaining notes are on the crystal's structure and ground state.", "Learned potentials relaxed some other structures of this formula and put them higher, and DFT didn't calculate them, so one may still be lower."]}, "run_times": {"this_property": ["HSE06 single point with band energies (12 atoms, 32 k-points, bands at 2 k-points): 25 s on 16 vCPUs (AMD EPYC).", "r²SCAN single point with independent-particle optics, 2 runs (12 atoms, 5×5×5 k-mesh): 11 s (1 k-point for the optics, 42 empty bands) and 2.7 min (59 empty bands) on 4 vCPUs (AMD EPYC).", "Together these used 18 vCPU-minutes."]}}